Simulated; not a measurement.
{"formula": "Li2TlAlO4", "space_group": "I-42m", "property": "band gap", "method": {"name": "HSE06, without phonons or spin–orbit coupling, but for the values that name the coupling", "program": "dft", "known_error": "In our tests on 150 semiconductors to which it gave 1 to 4 eV, HSE06 missed the measured gap by 0.3 eV on average, and was up to about 1 eV too narrow in ionic ones."}, "notes": ["HSE06's band edges were sought on its k-mesh, at points where the ground state's bands lie at or near their edges, and where its own levels pointed to a narrower gap. So a place that symmetry doesn't fix is usually taken from those bands, and is only rough.", "The change that spin–orbit coupling makes to the gap is from HSE06 made self-consistent with it.", "Coordinates of k are in the reciprocal axes of the conventional cell."], "values": {"band_gap_eV": 2.94, "gap_type": "indirect", "valence_top_at": "near k = (0.58, 0, 0)", "conduction_bottom_at": "Γ", "least_direct_gap_eV": 3.06, "least_direct_gap_at": "Γ", "band_gap_with_spin_orbit_eV": 2.94, "least_direct_gap_with_spin_orbit_eV": 3.08}, "structure": {"cell": {"a": 4.655, "c": 8.484}, "sites": [["Li", "4d", 0, 0.5, 0.25], ["Tl", "2a", 0, 0, 0], ["Al", "2b", 0, 0, 0.5], ["O", "8i", 0.2148, 0.2148, 0.3743]], "relaxed_in": "r²SCAN", "starting_structure": "a calculated one from the Alexandria database"}, "ground_state": {"method": "r²SCAN", "program": "dft", "energy_above_hull_meV_per_atom": 37, "band_gap_eV": 1.97, "band_gap_with_spin_orbit_eV": 1.98, "magnetic_order": "none"}, "run_times": {"this_property": ["HSE06 single point with band energies, 2 runs (8 atoms): 9 s (75 k-points, bands at 1 k-point) and 15 s (5×5×5 k-mesh, bands at 5 k-points) on 16 vCPUs (Intel Xeon).", "HSE06+SOC single point with band energies (8 atoms, 75 k-points, bands at 1 k-point): 45 s on 16 vCPUs (Intel Xeon).", "Together these used 18 vCPU-minutes."]}}